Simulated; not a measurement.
{"formula": "Sr5Ga6O14", "space_group": "P2_1/c", "property": "point defect", "of": {"defect": "La on Sr's site", "site": ["Sr", "4e", 0.4083, 0.7477, 0.0026]}, "method": {"name": "HSE06 supercell at one k-point, with the atoms held where r²SCAN left them after a search in PBEsol, and corrected for its size", "program": "VASP 6.6.1, with our DFT code for the band gap and the permittivities, and pydefect 0.10.1 for the correction", "known_error": "Twenty donors' levels were 0.13 eV from measured ones on average, but the eight deeper than 0.1 eV were 0.3 off and the worst 1.2."}, "notes": ["Only the nearest neighbours are listed, so longer bonds may be left out.", "The remaining notes are on the crystal's structure and ground state.", "The measured crystal that matches it was made under high pressure, and may be only metastable at normal pressure.", "The gap in r²SCAN is typically 20 to 30% too narrow, by our tests."], "caution": "Some of these results are doubtful; see the notes after them.", "values": {"host_band_gap_eV": 4.76, "stable_charges": [1, 0], "transition_levels": [{"charges": "+1/0", "above_valence_band_eV": 4.72, "below_conduction_band_eV": 0.04, "kind": "shallow donor"}]}, "structure": {"cell": {"a": 8.156, "b": 8.191, "c": 10.894, "beta": 92.33}, "sites": [["Sr", "2a", 0, 0, 0], ["Sr", "4e", 0.1593, 0.09, 0.469], ["Sr", "4e", 0.4083, 0.7477, 0.0026], ["Ga", "4e", 0.1043, 0.7287, 0.7394], ["Ga", "4e", 0.2688, 0.0862, 0.753], ["Ga", "4e", 0.3867, 0.0598, 0.2122], ["O", "4e", 0.1015, 0.1816, 0.8377], ["O", "4e", 0.1058, 0.7208, 0.9056], ["O", "4e", 0.1633, 0.5774, 0.1618], ["O", "4e", 0.228, 0.5819, 0.6515], ["O", "4e", 0.3369, 0.2381, 0.6387], ["O", "4e", 0.4133, 0.0586, 0.3771], ["O", "4e", 0.4243, 0.0104, 0.8654]], "relaxed_in": "r²SCAN", "starting_structure": "a measured one from the Crystallography Open Database"}, "ground_state": {"method": "r²SCAN", "program": "our DFT code", "energy_above_hull_meV_per_atom": 4, "magnetic_order": "none"}, "notes_on_the_results": {"notes": ["Charges from +1 to −1 were calculated, in a supercell of 100 atoms whose images lie 11.6 Å apart. There, at one mean-value k-point, away from Γ, VASP relaxed eleven defect structures with PBEsol, and then, with r²SCAN, the best at each charge that the defect held. A relaxation stops, often at its first step in the second functional, once it is predicted to gain under 4 meV more in the first or 8 meV in the second, and that gain is counted. One that runs out of steps may have up to 50 meV left. The size correction (after Kumagai and Oba) uses a static permittivity of 8.2 to 12.2 by axis. Of three sites it is on the one that is lowest at a charge of +1, by 0.24 and 0.38 eV in PBEsol. Its other charges were started only there, and on another site its levels may differ.", "VASP then ran HSE06 on four of the defect's structures and on the perfect cell, with the atoms held. Those are the states that were stable in r²SCAN or might become so, and the hybrid hasn't tested any other charge. The valence-band top is the perfect cell's highest level, moved by r²SCAN's step from its k-point to the true top, and the gap of 4.8 eV is HSE06's by our DFT code.", "As the Fermi level rises through the gap, the defect's charge goes from +1 to 0. (+1/0) is shallow: no deeper state of its electron was found, and a hydrogen-like model with a calculated band mass of 0.37 free-electron masses binds it by roughly 0.045 eV. No negative state was found to be stable in the gap (though the crossing (+1/−1) lies only 0.14 eV inside the conduction band).", "Counting from the valence-band top, the study from r²SCAN's energies, in the same gap, has (+1/0) shallow, about 0.045 eV from the conduction-band bottom by a hydrogen-like model; (0/−1) at 4.75 eV.", "At a charge of +1, it has 7 O at 2.35 to 2.75 Å, where Sr had 7 O at 2.46 to 2.86 Å.", "Where La has a partly filled d or f shell, its levels are less sure, since its structures and spins are r²SCAN's, and a hybrid too can misplace such a shell. At a charge of −1 the extra electrons spread widely from each of the search's usual starting structures that settled in PBEsol, whose conduction band lies too low. So four distorted starting structures were relaxed again at a k-point where that band lies 0.61 eV higher. The lowest structure that kept those electrons localised was relaxed in r²SCAN at the usual k-point, and kept them there too.", "These further numbers aren't settled. Another state at a charge of 0 isn't counted, since some of the charge is in a band. If it is counted, then by HSE06's own states, at +1, 0 and −1, (+1/0) lies 0.31 eV inside the conduction band. The energy of so spread an electron depends on the cell. At its one k-point, the perfect crystal's lowest empty level lies 0.53 eV above the conduction-band bottom, and the electron gains up to 0.09 eV by exchange with itself.", "A shallow level's depth isn't the hybrid's own, since the model takes its mass and permittivity from the study in r²SCAN. HSE06 often makes so wide a gap too narrow, by a few tenths of an eV or, in the widest, by over 2 eV, so levels may lie further from one edge or both than is given, and one just inside the true gap may be missed."]}, "run_times": {"this_property": ["Our DFT code, r²SCAN single point (50 atoms, 18 k-points): 12 s on 16 vCPUs (AMD EPYC).", "Our DFT code, HSE06 single point with band energies (50 atoms, 8 k-points, bands at 1 k-point): 2.8 min on 32 vCPUs (AMD EPYC).", "Our DFT code, r²SCAN single point with band energies (50 atoms, 36 k-points, bands at 4 k-points): 19 s on 16 vCPUs (AMD EPYC).", "Our DFT code, r²SCAN DFPT Γ-point phonons, permittivity and Born charges with their ground state (50 atoms, 18 k-points, further k-points of its own for the field's response): 5.1 min on 16 vCPUs (AMD EPYC).", "pydefect, finite-size charge corrections, 17 runs: 2 to 4 s each on 4 vCPUs, summing to 40 s.", "Its runs, timed or not, include those on the perfect crystal, and the semilocal search for the defect's structures."]}}